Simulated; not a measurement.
{"formula": "NbMn2", "space_group": "P6_3/mmc", "property": "relaxed structure and ground state", "method": {"name": "optB86b-vdW", "program": "VASP 6.6.1", "in_general": "The crystal is relaxed with density functional theory in VASP, a plane-wave PAW code, using optB86b-vdW, a nonlocal van der Waals functional, with spin. DFT starts from a learned potential's guess (PET-MAD or PET-OMat) where that lies near the starting structure, and from the starting structure too where the guess goes far. A few collinear magnetic orders are tried wherever a moment survives, and the relaxation keeps the starting symmetry unless such an order lowers it. All this is at 0 K, for perfectly ordered crystals, without zero-point energy, spin–orbit coupling or a Hubbard U. VASP gives the energies, forces and stresses, and our own optimiser moves the atoms and the cell, with the stress corrected for the finite cutoff.", "caveats": ["This functional's exchange is a GGA's, which makes a magnetic insulator's gap far too narrow, or closes it. In our test rev-vdW-DF2 gave NiCl₂ 1.0 eV, where HSE06 gave 4.2."]}, "notes": ["This functional's exchange is a GGA's, which makes a magnetic insulator's gap far too narrow, or closes it. In our test rev-vdW-DF2 gave NiCl₂ 1.0 eV, where HSE06 gave 4.2."], "structure": {"cell": {"a": 4.777, "c": 7.86}, "sites": [["Nb", "4f", "1/3", "2/3", 0.063], ["Mn", "2a", 0, 0, 0], ["Mn", "6h", 0.8286, 0.6572, 0.25]], "relaxed_in": "optB86b-vdW", "starting_structure": "a calculated one from the Materials Project", "before_relaxation": {"space_group": "P6_3/mmc", "cell": {"a": 5.088, "c": 7.937}, "sites": [["Nb", "4f", "1/3", "2/3", 0.0601], ["Mn", "2a", 0, 0, 0], ["Mn", "6h", 0.8302, 0.6604, 0.25]]}}, "values": {"volume_Å3_per_atom": 12.95, "density_g_per_cm3": 8.67, "formation_energy_eV_per_atom": -0.19, "band_gap_eV": 0.0, "magnetic_order": "antiferromagnetic", "net_spin_moment_μB_per_formula_unit": 0.0, "largest_atomic_spin_moment_μB": 0.71}, "notes_on_the_results": {"notes": ["Relaxed NbMn₂: space group P6_3/mmc, 12 atoms in the primitive cell, 12.95 Å³ per atom, 8.67 g/cm³", "Neighbours: Nb has 12 Mn at 2.80 Å and 4 Nb (3 at 2.93 and 1 at 2.94 Å). Mn1 has 6 Mn at 2.42 Å and 6 Nb at 2.80 Å [icosahedron]. Mn2 has 6 Mn (2 at 2.32, 2 at 2.42 and 2 at 2.46 Å) and 6 Nb at 2.80 Å [icosahedron].", "Formation energy: −0.190 eV per atom, from bcc Nb (space group Im-3m) and antiferromagnetic γ-Mn (space group I4/mmm, not its usual form).", "Magnetism: undecided, since the lowest states are too close to rank with confidence. The results here are for one of them, which is antiferromagnetic, with no net moment. Spins are opposed in 2/3 of the Mn2–Mn2 pairs at 2.32 Å and in none of the Mn1–Mn2 pairs at 2.42 Å. The moments within atomic spheres, whose radii are about 0.4 of each atom's shortest bond and so grow with it, are Mn1 ±0.71; Mn2 ±0.56 and ±0.36 μB. DFT often gives a metal weak moments that the real one lacks, so these may not be real.", "This is the lowest state found from 33 collinear starts. On the structure relaxed from parallel spins, rougher runs with fewer k-points give the states these energies in meV per Mn, by the share of pairs that are opposed: this order (2/3 of Mn2–Mn2 at 2.32 Å and none of Mn1–Mn2 at 2.42 Å), −1.9; no moments, 0; none of Mn2–Mn2 at 2.32 Å and half of Mn1–Mn2 at 2.42 Å (0.3 μB on only 3/4 of the Mn), +0.9. With each relaxed and with the full k-points, this state lies 3.0 meV per Mn below the state without moments.", "This order strains the crystal by up to 0.3% and shifts atoms by up to 0.01 Å, which is averaged out in the structure above.", "Band gap (optB86b-vdW): none, so it is a metal. The density of states at the Fermi level, averaged over about 0.1 eV, is 1.35 per eV per atom."]}, "run_times": {"this_calculation": ["VASP, optB86b-vdW single point, 35 runs (12 atoms): from 93 s (196 k-points, light settings) to 26 min (500 k-points, spin-polarised) on 16 vCPUs, summing to 5.6 h.", "VASP, optB86b-vdW single point, 7 runs (24 atoms, spin-polarised): from 25 min to 42 min (both of those: 96 k-points, light settings) on 32 vCPUs, summing to 3.8 h.", "The learned potential PET-OMat, finite-difference Hessian to precondition DFT's relaxation, 9 runs: from 8 s to 15 s (both of those: 12 atoms) on 4 vCPUs, summing to 98 s.", "VASP, optB86b-vdW relaxation, 6 runs (12 atoms, spin-polarised): from 23 min (196 k-points, 4 steps) to 46 min (144 k-points, 9 steps) on 16 vCPUs, summing to 3.1 h.", "VASP, optB86b-vdW relaxation, 3 runs (24 atoms, spin-polarised): from 64 min (72 k-points, 4 steps) to 3.0 h (60 k-points, 9 steps) on 32 vCPUs (Intel Xeon), summing to 5.2 h.", "VASP, optB86b-vdW single point with band energies (24 atoms, 160 k-points, bands at 102 k-points, spin-polarised): 66 min on 32 vCPUs (Intel Xeon).", "Together these used 463 vCPU-hours."]}}